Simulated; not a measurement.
{"formula": "La3FeAu", "space_group": "C2/m", "property": "orbital make-up of the electronic states", "method": {"name": "r²SCAN, with Löwdin's projections of the states", "program": "our DFT code", "known_error": "In our tests on 61 crystals, our DFT code and VASP agreed within 0.05 eV on a centre and 1 point on a share nine times in ten, but another choice of orbitals often changes a share by 10 to 60% of itself, and typically moves a centre by 0.1 eV, or by 0.3 for an early metal's d and 0.7 for a metal's p."}, "notes": ["Our DFT code projects the states on free atoms' orbitals, made orthogonal by Löwdin's method, and our own script averages over energy, so counts and shares are approximate.", "A shell's centre is the mean energy of the middle 80% of its filled states, over all its element's atoms, and its marks are the means around their 10% and 90% points. Its count includes its share of the bonds, so a formally empty shell has one too.", "Energies are from the Fermi level, and states are counted down to −12 eV, or −17 for La 5d. A shell may have gaps between its marks, so its centre is a mean and needn't be a level. Weight in a distant band can pull a mark far out, and the centre too.", "Densities of states are of both spins, and are converged to about 5%, except beside narrow peaks and in dips. Those at the Fermi level are averaged over about 0.1 eV, so beside a steep edge they take in its tail.", "The rest of the states lies in shells that aren't named, such as most elements' outer s, or in no orbital, as between the atoms. Most metals' empty p shells aren't projected on, so their neighbours' counts and shares take in part of that weight.", "The d shell of La is wide enough to take in part of the neighbours' states, so its weight in the filled states and at the Fermi level can be too high.", "The f shell of La is empty in the free atom, so its count is mixed in from other states, and its weight in the filled states and at the Fermi level depends much on the projection.", "These states are calculated without spin–orbit coupling, which would split Au 5d.", "The remaining notes are on the crystal's structure and ground state.", "r²SCAN puts the magnetic metals Cr, Fe and Co too low in energy beside many of their compounds, so one that has been made can seem unstable, most of all where that element is among its competing phases.", "r²SCAN can give a metal moments that are too large, or that the real one lacks, and can choose the wrong order."], "caution": "The crystal's structure or ground state is in some doubt; see the notes after the results.", "structure": {"cell": {"a": 16.764, "b": 3.974, "c": 8.677, "beta": 93.06}, "sites": [["La", "4i", 0.0547, 0, 0.3123], ["La", "4i", 0.2329, 0, 0.6956], ["La", "4i", 0.4033, 0, 0.0518], ["Fe", "4i", 0.2189, 0, 0.0477], ["Au", "4i", 0.4057, 0, 0.4237]], "relaxed_in": "r²SCAN", "starting_structure": "a calculated one from the Alexandria database"}, "values": {"filled_shells": {"La 5d": {"electrons_per_atom": 2.3, "centre_eV": -1.49, "lower_mark_eV": -4.4, "upper_mark_eV": -0.3}, "La 4f": {"electrons_per_atom": 0.1, "centre_eV": -1.33, "lower_mark_eV": -4.5, "upper_mark_eV": -0.2}, "Fe 3d": {"electrons_per_atom": 6.7, "centre_eV": -2.4, "lower_mark_eV": -3.7, "upper_mark_eV": -0.7}, "Au 5d": {"electrons_per_atom": 9.5, "centre_eV": -4.94, "lower_mark_eV": -5.3, "upper_mark_eV": -4.5}}, "states_at_the_fermi_level_per_eV_per_atom": 0.89, "mean_states_per_eV_per_atom_in_ranges_from_the_fermi_level": {"−1.5 to 0 eV": 0.99, "−0.3 to 0 eV": 0.85, "0 to 0.3 eV": 1.04, "0 to 1.5 eV": 1.42}, "shares_at_the_fermi_level_percent": {"La 5d": 60, "Fe 3d": 16, "La 4f": 6, "Au 5d": 1, "the rest": 17}, "states_at_the_fermi_level_per_eV_per_atom_of_its_element": {"La 5d": 0.88, "La 4f": 0.094, "Fe 3d": 0.69, "Au 5d": 0.06}}, "ground_state": {"method": "r²SCAN", "program": "our DFT code", "energy_above_hull_meV_per_atom": 116, "magnetic_order": "antiferromagnetic", "kind_of_order_is_decided_in_this_method": false}, "notes_on_the_results": {"notes": ["Within 1.5 eV of the Fermi level the density of states, per eV and atom and averaged over about 0.1 eV, is highest (1.93) at the upper end of that range. Within 1.5 eV of the Fermi level it is lowest (0.77) at −1.15 eV.", "The remaining notes are on the crystal's structure and ground state.", "The magnetic order is undecided, since the lowest states are too close to rank with confidence."]}, "run_times": {"this_property": ["Our DFT code, r²SCAN single point with density of states (20 atoms, 108 k-points, 544-point k-mesh for the density of states, spin-polarised): 8.3 min on 16 vCPUs (AMD EPYC)."]}}